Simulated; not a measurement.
{"formula": "Ba2NdUO6", "space_group": "C2/m", "property": "magnetic ground state among collinear orders", "method": {"name": "r²SCAN+U (U = 1 eV on uranium)", "program": "our DFT code", "known_error": "On oxides and halides of Ce and uranium we have tested it on only two measured magnets, which are too few to give its error."}, "notes": ["The moments are spins alone, and a site's is that within a sphere whose radius is about 0.4 of its atom's shortest bond.", "Nd is calculated as trivalent, with its 4f electrons held in the core, so their moment and levels are left out. Its PAW file is pslibrary's, regenerated with an added f projector that was set by agreement with VASP.", "The moments on uranium are the spins alone, without the orbital moment, which opposes the spin and is usually as large or larger. The real moments on uranium, and their order, may be quite different, or they may vanish.", "The ground state's band edges weren't searched for again with spin–orbit coupling, so its gap with that may be too wide. VASP's runs for spin–orbit coupling didn't start from the ground state's filling of the orbitals, and with a U they may have ended in others.", "In our tests on UO₂, CeO₂ and CeF₃, the gap in r²SCAN+U was about 1 to 3 eV too narrow (against the measured gaps in Chen and Kaltsoyannis, J. Phys. Chem. C 126, 11426, 2022; Lukens et al., Chemical Science, 2023; and Itoh et al., Journal of Luminescence, 2009).", "With spin–orbit coupling a gap in r²SCAN+U is usually too narrow, so it needn't be nearer the real one than the gap without.", "The ground state's values with spin–orbit coupling are our DFT code's without it, plus the changes that VASP finds in r²SCAN+U, since our DFT code can't add it with our PAW files that hold 4f electrons in the core."], "caution": "Some of these results are doubtful; see the notes after them.", "values": {"magnetic_order_without_4f_moments": "antiferromagnetic", "kind_of_order_is_decided_in_this_method": false, "net_moment_without_4f_moments_μB_per_formula_unit": 0.0, "site_moments_without_4f_moments_μB": {"U": [0.9, -0.9]}, "with_spin_orbit": {"sizes_of_spin_moments_without_4f_moments_μB": {"U": 0.89}}, "without_it_on_the_same_k_points": {"sizes_of_spin_moments_without_4f_moments_μB": {"U": 0.93}}, "list_of_orders": [{"order": "the ground state's order (spins opposed in 2/5 of the U–U pairs at 6.25 Å and all at 6.30 Å)", "energy_meV_per_magnetic_atom": -0.4}, {"order": "spins opposed in 3/5 of the U–U pairs at 6.25 Å and none at 6.30 Å", "energy_meV_per_magnetic_atom": -0.4}, {"order": "parallel spins", "energy_meV_per_magnetic_atom": 0}, {"order": "spins opposed in 4/5 of the U–U pairs at 6.25 Å and none at 6.30 Å", "energy_meV_per_magnetic_atom": 0.1}]}, "structure": {"cell": {"a": 10.79, "b": 6.247, "c": 6.302, "beta": 125.38}, "sites": [["Ba", "4i", 0.249, 0, 0.7378], ["Nd", "2a", 0, 0, 0], ["U", "2d", 0, 0.5, 0.5], ["O", "4i", 0.2629, 0, 0.1746], ["O", "8j", 0.0499, 0.2594, 0.3127]], "relaxed_in": "r²SCAN+U (U = 1 eV on uranium)", "starting_structure": "a calculated one from the Open Quantum Materials Database"}, "ground_state": {"method": "r²SCAN+U", "program": "our DFT code", "energy_above_hull_meV_per_atom": 0}, "notes_on_the_results": {"notes": ["The values with spin–orbit coupling rest on a further run, with no atom moved and the spins started along c. All the others leave it out. That run, and the one without it on the same k-points, are VASP's in r²SCAN+U, since our DFT code can't add it with our PAW files that hold 4f electrons in the core. VASP's hold them there too. A small change in an actinide's spin doesn't show that the coupling matters little.", "By their coarse meshes of k-points, the list's energies can be several meV off.", "Learned potentials relaxed some other structures of this formula and put them higher, and DFT didn't calculate them, so one may still be lower.", "The magnetic order is undecided, since the lowest states are too close to rank with confidence. One of them has a net moment of 1.0 μB per formula unit, and the values are for another. Spins are opposed in 2/5 of the U–U pairs at 6.25 Å and in all at 6.30 Å. The spins form alternating (001) layers, 5.1 Å apart. With its spins parallel, the net moment is 1.00 μB per formula unit, which counts the spin outside the spheres too.", "This is the lowest state found from seven collinear starts. The list's distances and energies, per U, are from rougher runs with fewer k-points, on the structure relaxed from parallel spins. With the full k-points, and relaxed only where that promised a gain, this state lies 0.4 meV per U below parallel spins. Relaxing this order promised next to no gain, so its structure is the one to which the parallel start relaxed. The gap depends on the order: in r²SCAN+U and on the same k-points, another state, with a net moment of 1.0 μB per formula unit, has a gap that is 0.08 eV narrower. The list leaves out further states, from +0.1 up.", "The electrons with a U may settle in several states, and this is the lowest that a search found in this cell."]}}